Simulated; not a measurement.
{"formula": "Er2O2(CN2)", "space_group": "P-3m1", "property": "electronic permittivity and Born charges", "method": {"name": "HSE06 perturbation theory, with the ions held, on the structure from r²SCAN", "program": "our DFT code", "known_error": "In our tests of HSE06 on 19 crystals without moments, the electronic permittivity was typically 2% from the measured one, and at worst 35% too low, but no tested crystal had 4f in the core."}, "notes": ["The indices and the reflectance, at normal incidence, hold well below the gap and above the vibrations, and the polarisability is by Clausius and Mossotti's relation. A single permittivity is a mean over directions, and the single index and the reflectance follow from the mean electronic permittivity. The principal indices are listed lowest first, and the birefringence is their spread.", "Tensors have x along a and y in the plane of a and b, and a Born tensor is that of the atom at its site's listed position, with a row for each direction of the field.", "The structure's stability wasn't tested in HSE06.", "The remaining notes are on the crystal's structure and ground state.", "Er is calculated as trivalent, with its 4f electrons held in the core, so their moment and levels are left out. Its PAW file is pslibrary's, regenerated with an added f projector that was set by agreement with VASP.", "The gap in r²SCAN is usually too narrow, but the 4f levels that are left out, above all Pr's and Tb's, can really lie inside a wide gap, and make the real one narrower still."], "structure": {"cell": {"a": 3.656, "c": 8.11}, "sites": [["Er", "2d", "1/3", "2/3", 0.3237], ["C", "1a", 0, 0, 0], ["O", "2d", "1/3", "2/3", 0.6025], ["N", "2c", 0, 0, 0.1512]], "relaxed_in": "r²SCAN", "starting_structure": "a calculated one from the Materials Project"}, "values": {"electronic_permittivity": 3.66, "refractive_index": 1.91, "principal_refractive_indices": [1.812, 1.812, 2.104], "birefringence": 0.291, "reflectance_below_the_gap": 0.098, "electronic_polarisability_Å3_per_formula_unit": 10.5, "electronic_permittivity_tensor": [[3.28, 0, 0], [0, 3.28, 0], [0, 0, 4.42]], "born_charges_e": [{"site": "Er", "mean": 3.82, "tensor": [[3.72, 0, 0], [0, 3.72, 0], [0, 0, 4.01]]}, {"site": "C", "mean": 1.63, "tensor": [[-0.07, 0, 0], [0, -0.07, 0], [0, 0, 5.03]]}, {"site": "O", "mean": -2.54, "tensor": [[-2.47, 0, 0], [0, -2.47, 0], [0, 0, -2.69]]}, {"site": "N", "mean": -2.09, "tensor": [[-1.22, 0, 0], [0, -1.22, 0], [0, 0, -3.83]]}]}, "ground_state": {"method": "r²SCAN", "program": "our DFT code", "energy_above_hull_meV_per_atom": 0, "magnetic_order_without_4f_moments": "none"}, "notes_on_the_results": {"notes": ["The remaining notes are on the crystal's structure and ground state.", "An estimate puts this formula's other structure higher. It rests on a stored DFT result in VASP's r²SCAN, shifted by a fit to the scale of our DFT code's r²SCAN. Only the shift depends on a structure that a learned potential relaxed."]}, "run_times": {"this_property": ["Our DFT code, HSE06 single point (7 atoms, 36 k-points): 12 s on 16 vCPUs (AMD EPYC).", "Our DFT code, HSE06 DFPT permittivity and Born charges with their ground state (7 atoms, 36 k-points, 36-point k-mesh for the field's response in a reduced basis, 560-point k-mesh for the sum of the electric susceptibility, 4×4×4 k-mesh for the exact exchange in that response): 13 min on 32 vCPUs (Intel Xeon).", "Together these used 6.9 vCPU-hours."]}}